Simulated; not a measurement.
{"formula": "Ba6Au3Ga", "space_group": "P2_1/m", "property": "magnetic ground state among collinear orders", "method": {"name": "r²SCAN", "program": "dft", "known_error": "On metals with no moment on V to Ni or in an f shell in our tests, it told rightly whether a magnet has a net moment or is an antiferromagnet in 4 of 7, gave moments to 7 of 18 that have no magnetic order, and made weak magnets' moments several times too large. Its competing phases and elements may have used any of our builds. Put on one zero, their energies agreed within 0.13 meV per atom in nine of ten, but about one magnetic run in fifty ended in another state."}, "notes": ["The moments are spins alone, and a site's is that within a sphere whose radius is about 0.4 of its atom's shortest bond.", "The values with spin–orbit coupling rest on a further run, with no atom moved and the spins started along c. All the others leave it out."], "caution": "Some of these results are doubtful; see the notes after them.", "structure": {"cell": {"a": 13.478, "b": 4.726, "c": 13.976, "beta": 109.1}, "sites": [["Ba", "2e", 0.0278, 0.25, 0.388], ["Ba", "2e", 0.1046, 0.25, 0.9414], ["Ba", "2e", 0.3838, 0.25, 0.541], ["Ba", "2e", 0.5758, 0.25, 0.9014], ["Ba", "2e", 0.7008, 0.25, 0.2438], ["Ba", "2e", 0.7615, 0.25, 0.7282], ["Au", "2e", 0.064, 0.25, 0.1654], ["Au", "2e", 0.3415, 0.25, 0.9234], ["Au", "2e", 0.8121, 0.25, 0.4973], ["Ga", "2e", 0.4503, 0.25, 0.2972]], "relaxed_in": "r²SCAN", "starting_structure": "a calculated one from the Alexandria database"}, "values": {"magnetic_order": "antiferromagnetic", "kind_of_order_is_decided_in_this_method": false, "net_moment_μB_per_formula_unit": 0.0, "site_moments_μB": {"Ga": [0.19, -0.19]}, "with_spin_orbit": {"sizes_of_spin_moments_μB": {"Ga": 0.26}}, "without_it_on_the_same_k_points": {"sizes_of_spin_moments_μB": {"Ga": 0.23}}, "list_of_orders": [{"order": "parallel spins (0.1 μB on Ga)", "energy_meV_per_magnetic_atom": -3.1}, {"order": "the ground state's order (spins opposed in all of the Ga–Ga pairs at 4.70 Å)", "energy_meV_per_magnetic_atom": -2.2}, {"order": "no moments", "energy_meV_per_magnetic_atom": 0}]}, "ground_state": {"method": "r²SCAN", "program": "dft", "energy_above_hull_meV_per_atom": 52}, "notes_on_the_results": {"notes": ["By their coarse meshes of k-points, the list's energies can be several meV off.", "The crystal's relaxation moved far from the starting structure.", "The magnetic order is undecided, since the lowest states are too close to rank with confidence. One of them has a net moment of 0.3 μB per formula unit, and the values are for another. Spins are opposed in all of the Ga–Ga pairs at 4.73 Å and in half at 5.88 Å. The spins form (010) layers 2.4 Å apart, two up and two down. Only some starts reach its moments, and DFT often gives such a metal moments that the real one lacks, so this one's may not be real.", "This is the lowest state found from 16 collinear starts. The list's distances and energies, per Ga, are from rougher runs with fewer k-points, on the structure relaxed from parallel spins. With the two compared states relaxed and with the full k-points, this state lies 2.9 meV per Ga below the state without moments."]}}